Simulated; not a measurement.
{"formula": "V4AuC2As", "space_group": "P-6m2", "property": "Bader charges", "method": {"name": "r²SCAN, with Bader's analysis of the density", "program": "our DFT code", "known_error": "In our tests on over 100 crystals, our DFT code's and VASP's mean charges of an element differed by 0.01 e in the median, and by about 0.3 e at most, in perchlorates, where our DFT code's match a calculation with all the electrons."}, "notes": ["Sites are numbered by element in the order of the structure's list, and are given only where an element's atoms differ by 0.05 e or more.", "A Bader charge is not an oxidation state: in a salt it's usually smaller, and in an alloy it also counts how the atoms share the space.", "Our own script averages the atoms' charges, and gives any maximum of the density on a bond between two like atoms of a non-metal or metalloid to those atoms.", "Electrons between the atoms, as in an electride, count as an atom's unless the density has a maximum there.", "The values leave out spin–orbit coupling."], "caution": "The crystal's structure or ground state is in some doubt; see the notes after the results.", "values": {"mean_charges_e": {"V": 1.35, "Au": -0.88, "C": -1.8, "As": -0.93}, "charges_of_unlike_sites_e": {"V1": 1.32, "V2": 1.39}, "mean_basin_volumes_Å3": {"V": 8.8, "Au": 21.7, "C": 11.1, "As": 17.9}}, "structure": {"cell": {"a": 3.033, "c": 12.174}, "sites": [["V", "2g", 0, 0, 0.3519], ["V", "2h", "1/3", "2/3", 0.1806], ["Au", "1a", 0, 0, 0], ["C", "2i", "2/3", "1/3", 0.2624], ["As", "1d", "1/3", "2/3", 0.5]], "relaxed_in": "r²SCAN", "starting_structure": "a calculated one from the Open Quantum Materials Database"}, "ground_state": {"method": "r²SCAN", "program": "our DFT code", "energy_above_hull_meV_per_atom": 52, "magnetic_order": "ferromagnetic", "kind_of_order_is_decided_in_this_method": false}, "notes_on_the_results": {"notes": ["The remaining notes are on the crystal's structure and ground state.", "The magnetic order is undecided, since the lowest states are too close to rank with confidence. DFT often gives a metal weak moments that the real one lacks, so this one's may not be real."]}, "run_times": {"this_property": ["Our DFT code, r²SCAN single point with Bader charges (8 atoms, 1,024 k-points, spin-polarised): 1.7 min on 4 vCPUs (AMD EPYC)."]}}